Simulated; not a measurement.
{"formula": "MgGa3Sn", "space_group": "Pmmn", "property": "electric field gradients and quadrupole couplings", "method": {"name": "r²SCAN", "program": "dft", "known_error": "In our tests on 74 crystals, 83 quadrupole couplings of various elements lay typically 10% from the measured ones, and within 25% four times in five, though small ones can be far off."}, "notes": ["The gradients are for atoms at rest. Vzz is the tensor's principal value of largest size. A coupling is the size of eQVzz/h, for the isotope's tabulated quadrupole moment Q (Stone, IAEA, INDC(NDS)-0833, 2021). A site's number counts its element's sites in the structure's order.", "Spin–orbit coupling is left out, which can move the gradients at and beside Sn. In our tests it moved some heavy elements' by next to nothing, and Bi's in Bi₂Se₃ by over half.", "The remaining notes are on the crystal's structure and ground state.", "r²SCAN puts grey tin, the reference for Sn, about 0.1 eV per atom too far below white tin, the metal (against the real difference in Mehl et al., arXiv:2010.07168). So a metal's formation energy can be about 0.1 eV too high for each Sn atom, as our fit to measured intermetallics also finds, with a wide scatter. That changes its energy above the hull only where elemental Sn is a competing phase."], "caution": "Some of these results are doubtful; see the notes after them.", "structure": {"origin_choice": 2, "cell": {"a": 4.06, "b": 6.499, "c": 7.944}, "sites": [["Mg", "2a", 0.25, 0.25, 0.1623], ["Ga", "2b", 0.25, 0.75, 0.0909], ["Ga", "4e", 0.25, 0.0444, 0.7616], ["Sn", "2b", 0.25, 0.75, 0.4933]], "relaxed_in": "r²SCAN", "starting_structure": "a calculated one from the Alexandria database"}, "values": {"sites": {"Mg": {"Vzz_1e21_V_per_m2": 0.93, "asymmetry": 0.61, "isotope": "25Mg", "quadrupole_coupling_size_MHz": 4.47, "highest_NQR_line_MHz": 1.26}, "Ga1": {"Vzz_1e21_V_per_m2": -4.36, "asymmetry": 0.26, "Vzz_axis": "along a", "isotope": "69Ga", "quadrupole_coupling_size_MHz": 18.0, "highest_NQR_line_MHz": 9.12}, "Ga2": {"Vzz_1e21_V_per_m2": 4.08, "asymmetry": 0.14, "Vzz_axis": "at 72° to its shortest bond (to Ga)", "isotope": "69Ga", "quadrupole_coupling_size_MHz": 16.9, "highest_NQR_line_MHz": 8.47}, "Sn": {"Vzz_1e21_V_per_m2": -2.6, "asymmetry": 0.08}}}, "ground_state": {"method": "r²SCAN", "program": "dft", "energy_above_hull_meV_per_atom": 183, "magnetic_order": "none"}, "notes_on_the_results": {"notes": ["By Löwdin's projections, Ga1's p orbital along the axis of Vzz holds 0.76 electrons, and the two across it 0.73 each on average; Ga2's p orbital along the axis of Vzz holds 0.69 electrons, and the two across it 0.77 each on average. These counts move charge from anions to cations, so they compare only between sites with like neighbours, and to about 0.03 electron. In our tests an imbalance of under 0.2 electron followed the gradient poorly.", "At Mg and Sn, a coarser mesh of k-points may change the gradient by up to a quarter, or by 0.04 × 10²¹ V/m² where it is small.", "The remaining notes are on the crystal's structure and ground state.", "The crystal's relaxation moved far from the starting structure."]}, "run_times": {"this_property": ["r²SCAN single point with electric field gradients, 2 runs (10 atoms): 11 s (924 k-points) and 20 s (1,890 k-points) on 16 vCPUs (AMD EPYC).", "r²SCAN single point (10 atoms, 420 k-points): 53 s on 4 vCPUs (Intel Xeon).", "Together these used 12 vCPU-minutes."]}}